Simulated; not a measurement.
{"property": "capture of carriers at a defect's level", "host": "α-Al₂O₃", "formula": "Al2O3", "space_group": "R-3c", "defect": "P on a site of O", "symbol": "P_O", "level": "(+4/+3)", "series": ["Capture at the levels of P_O in α-Al₂O₃", "Capture at the (+4/+3) level of P_O in α-Al₂O₃, alone and with a neighbouring defect", "Capture at the (+4/+3) level of defects on a site of O in α-Al₂O₃", "Capture at the (+4/+3) level of P on an anion's site, in several hosts"], "method": "Every value is calculated by DFT, and not measured, in our plane-wave PAW DFT code. Each is under its method's name: the screened hybrid HSE06; DD-r²SCAN, which is r²SCAN with a share of 1/ε∞ = 0.322 of unscreened exact exchange; the middle-range hybrid HISS; or plain r²SCAN, whose gap is too narrow. The cell has 190 sites, on r²SCAN's lattice, with one mean-value k-point and smooth cutoffs centred on 510 eV (HSE06 and HISS) and 540 eV (DD-r²SCAN and r²SCAN). Each charge's start came from a search of many sites, shapes and spins in r²SCAN and HSE06. HSE06 relaxed those starts. To find two states that a downhill path joins, one charge's structure is then given the other charge and relaxed. Each method relaxed both states at those spins, and followed each along the line through the minima, with closed shells kept unpolarised. Lower electronic states were searched for at both minima's structures, and not at the other points. The points take a looser SCF tolerance than the default, which moved a test's energy by under 0.2 meV. Where the carrier leaves its orbital on the defect, the difference of the two curves is extended as a straight line. Levels have Kumagai and Oba's correction (Phys. Rev. B 89, 195205), and count from that method's own band edges. The ions beyond the cell are added, as a second vibration that a point charge displaces, to the relaxation energies, Huang–Rhys factors, light, barriers and cross-sections. Cross-sections follow Alkauskas, Yan and Van de Walle (Phys. Rev. B 90, 075202), on each method's anharmonic curves. All take HSE06's electron–phonon coupling with the bands within 26 meV of the edge, uncorrected for the cell's charge, and a point charge's Sommerfeld factor at HSE06's harmonic mean mass. That analysis is by our own code. There is no spin–orbit coupling, dispersion term, vibrational entropy or narrowing of the gap by vibrations.", "lab_check": {"result": "This kind missed most of the marks that were set before it was compared with measurements. Only its levels passed. The figures are HSE06's, mostly for Si, Ge and GaN, and no gate oxide or silicon nitride was checked.", "levels": "Passed in HSE06 and DD-r²SCAN, and missed in the other two. 55 of 57 were found, and missed by 0.13 eV on average (10% of the gap), and by up to 0.67. DD-r²SCAN's missed by 0.13, HISS's by 0.18 and r²SCAN's by 0.28. Differences within a host missed by 0.14 eV, which is 90% of their mean size, though those over 0.2 eV had the right sign in 93% of pairs. The only three in oxides (Ga₂O₃ and ZnO) were all about 0.4 eV too shallow (34 to 71% of their depth). HSE06's gaps of GaN and AlN are 8% too narrow, and the other hybrids' 5 to 16% too wide. Oxides' gaps may be further off.", "relaxation_energies": "Missed. 20 were too large by 0.17 eV on average (53% of the measured mean), as an offset and not a factor, and the other hybrids' were larger still. In GaN about 0.07 eV of that comes from how the measured ones are defined. Changes within a host were good to 28%, and those over 0.1 eV had the right sign in 96% of pairs. Ten phonon energies were 37% too low, largely as they leave out the ions beyond the cell.", "light": "Missed. All 16 energies were too low, by 0.45 eV on average (17%; DD-r²SCAN's missed by 12% and HISS's by 11%) and by up to 1.3 in ZnO, though changes over 0.2 eV within a host all had the right sign. Ten widths in GaN were within 11% on average, but their order was unreliable.", "cross_sections": "Missed badly. 30 of 44 got a value. The 16 that release under three times their relaxation energy were off by a median factor of 10, and by up to 10⁵. The other 14 were off by a median factor of about 6,000, and by up to 10¹⁰ or more, nearly all too low, as were all 7 at attractive centres.", "barriers": "Missed. The cross-sections' own had a value for only 11, which missed by 0.02 eV on average, or as much as their size. Of the 16 classical barriers on the curves, 8 were under 0.1 eV, and the rest were 0.12 to 2.3 eV. So a high barrier or a small cross-section here doesn't show that the real capture is slow."}, "known_error": "A random sample, of 69 levels of 25 defects, was repeated in HSE06 in a cell about twice as large, at one k-point. In gaps over 2 eV the levels moved by 0.3% of the gap on average, the relaxation energies by 1.5% of their mean and the barriers by 5% of theirs. In narrower gaps those were 1.3%, 7% and 27%, the last mostly in a few cases. Cross-sections typically moved under twofold, but at worst by over 10⁵ (in Ge). By the later, fuller set of those repeats, about one in nine distances between the minima, and one in seven Huang–Rhys factors, moved by 10% or more. Searching 26 crossings in all coordinates changed their barriers by about 20% of their mean, and lowered 5 by over 0.1 eV. In a small cell, VASP's HSE06 repeated 172 sums of the two relaxation energies to 0.3% of their mean in the wider gaps, and to 0.5% in the narrower. In one more it ended in another electronic state, and was 55% higher. A barrier that rests on an extended curve is rough. Searching 47 defects again, with three times the random moves, found a state that was over 0.1 eV lower at 5 of their 154 stable charges (3%), all in oxides.", "definitions": "Q is the mass-weighted distance along the straight line from the higher charge's minimum (x = 0) to the lower's (x = 1). A charge's relaxation energy is its energy at the other's structure above its own minimum. Its phonon energy is from the cell's curvature along Q about that minimum, and its Huang–Rhys factor counts the phonons in its relaxation. A barrier on the curves is the least classical energy at which the two states meet, with the carrier at its band's edge. Tunnelling or a crossing off the line can make a real activation energy far lower, and a repulsive centre's field adds to it. Marcus's is (released − λ)²/4λ, for the mean relaxation energy λ, where the two are within twofold. A capture is inverted if it releases more than the final charge's relaxation energy. Light's energies are vertical ones, between the level and that band's edge. They're given where they lie in the gap and both charges keep the carrier on the defect, and don't show that it glows. A width is at half height, for a Gaussian. It takes one vibration along the line for all those in the cell, and so is narrower than they would give wherever soft and stiff ones both take part. A cross-section is for direct capture by many phonons alone, into one final structure, and is the coefficient over √(3kT/m), with the density-of-states mass. It leaves out capture through excited or hydrogen-like states, other vibrations, Auger capture and light, so a real one can be far larger. The carrier is taken to be in its band, though many oxides trap holes by themselves. A host's atom between the sites, with an empty site beside it, has sometimes just swung aside by about 1 Å, with its bonds whole. A small v is a vacancy.", "notes_with_values_in_HSE06_unless_they_name_another_method": ["Some of these results are doubtful; see the notes after them."], "band_gap_eV": {"HSE06": 8.11, "DD-r²SCAN": 10.15, "HISS": 9.45, "r²SCAN": 7.15}, "level_above_valence_band_eV": {"HSE06": 2.99, "DD-r²SCAN": 4.14, "HISS": 3.65, "r²SCAN": 2.25}, "distance_between_the_minima_u½Å": {"HSE06": 2.36, "DD-r²SCAN": 2.56, "HISS": 2.57, "r²SCAN": 2.41}, "longest_move_of_an_atom_Å": {"HSE06": 0.36, "DD-r²SCAN": 0.4, "HISS": 0.4, "r²SCAN": 0.37}, "part_of_each_relaxation_energy_from_ions_beyond_the_cell_eV": 0.39, "states": [{"charge": 4, "net_spin_μB": 1, "structure_in_HSE06": "One Al lies between the sites, with 6 O at 1.80 to 2.06 Å. One P lies between the sites, with 2 O at 1.59 Å. One Al lies between the sites, with 6 O at 1.81 to 2.10 Å. A 6-fold site of Al is empty, 1.50 Å from the Al, 1.51 Å from the P and 4.12 Å from the Al. A 6-fold site of Al is empty, 4.15 Å from the Al, 1.17 Å from the P and 1.47 Å from the Al. A 4-fold site of O is empty, 3.18 Å from the Al, 1.27 Å from the P and 3.14 Å from the Al.", "relaxation_energy_eV": {"HSE06": 1.66, "DD-r²SCAN": 1.8, "HISS": 1.81, "r²SCAN": 1.63}, "phonon_energy_meV": {"HSE06": 46, "DD-r²SCAN": 46, "HISS": 46, "r²SCAN": 45}, "Huang_Rhys_factor": {"HSE06": 31.0, "DD-r²SCAN": 34.0, "HISS": 35.0, "r²SCAN": 31.0}}, {"charge": 3, "net_spin_μB": 0, "structure_in_HSE06": "One Al lies between the sites, with 6 O at 1.79 to 2.08 Å. One P lies between the sites, with 2 O at 1.64 to 1.65 Å and 1 Al at 2.24 Å. One Al lies between the sites, with 4 O at 1.79 to 2.33 Å and 1 P at 2.24 Å. A 6-fold site of Al is empty, 1.51 Å from the Al, 1.54 Å from the P and 3.76 Å from the Al. A 6-fold site of Al is empty, 4.16 Å from the Al, 1.15 Å from the P and 1.11 Å from the Al. A 4-fold site of O is empty, 3.19 Å from the Al, 1.24 Å from the P and 2.80 Å from the Al.", "relaxation_energy_eV": {"HSE06": 1.74, "DD-r²SCAN": 1.88, "HISS": 1.89, "r²SCAN": 1.73}, "phonon_energy_meV": {"HSE06": 53, "DD-r²SCAN": 53, "HISS": 53, "r²SCAN": 52}, "Huang_Rhys_factor": {"HSE06": 29.0, "DD-r²SCAN": 32.0, "HISS": 32.0, "r²SCAN": 29.0}}], "electron_capture": {"reaction": "P_O(+4) + e⁻ → P_O(+3)", "centre": "attractive", "energy_released_eV": {"HSE06": 5.12, "DD-r²SCAN": 6.01, "HISS": 5.8, "r²SCAN": 4.91}, "barrier_on_the_curves_eV": {"HSE06": "over 2.5", "DD-r²SCAN": "over 2.5", "HISS": "over 2.5", "r²SCAN": "over 2.5"}, "Marcus's_barrier_eV": {"HSE06": 1.72, "DD-r²SCAN": 2.37, "HISS": 2.11, "r²SCAN": 1.55}, "emitted_light_eV": {"HSE06": 3.38, "DD-r²SCAN": 4.14, "HISS": 3.91, "r²SCAN": 3.17}, "its_width_at_0_K_eV": {"HSE06": 0.71, "DD-r²SCAN": 0.71, "HISS": 0.71, "r²SCAN": 0.7}, "absorbed_light_that_frees_the_carrier_eV": {"HSE06": 6.78, "DD-r²SCAN": 7.81, "HISS": 7.61, "r²SCAN": 6.53}, "doubts_on_the_cross_section": "An attractive centre often captures much faster through its hydrogen-like states.", "direct_multiphonon_cross_section_at_300_K_cm²": {"HSE06": "under 1e-24", "DD-r²SCAN": "under 1e-24", "HISS": "under 1e-24", "r²SCAN": "under 1e-24"}, "in_HSE06": {"coupling_eV_per_u½Å": 0.037, "coupling_taken_at": "P_O(+3)", "Sommerfeld_factor_at_300_K": 40.0}}, "hole_capture": {"reaction": "P_O(+3) + h⁺ → P_O(+4)", "centre": "repulsive", "energy_released_eV": {"HSE06": 2.99, "DD-r²SCAN": 4.14, "HISS": 3.65, "r²SCAN": 2.25}, "barrier_on_the_curves_eV": {"r²SCAN": 0.08}, "Marcus's_barrier_eV": {"HSE06": 0.25, "DD-r²SCAN": 0.72, "HISS": 0.44, "r²SCAN": 0.05}, "emitted_light_eV": {"HSE06": 1.33, "DD-r²SCAN": 2.34, "HISS": 1.84, "r²SCAN": 0.62}, "its_width_at_0_K_eV": {"HSE06": 0.71, "DD-r²SCAN": 0.72, "HISS": 0.72}, "absorbed_light_that_frees_the_carrier_eV": {"HSE06": 4.73, "DD-r²SCAN": 6.01, "HISS": 5.54, "r²SCAN": 3.98}, "doubts_on_the_cross_section": "The coupling along the line is very weak, as it is where symmetry forbids it, so other vibrations, or a band just past the edge, may carry the capture. A point charge overstates the repulsion of so heavy or weakly screened a carrier.", "direct_multiphonon_cross_section_at_300_K_cm²": {"HSE06": "under 1e-24", "DD-r²SCAN": "under 1e-24", "HISS": "under 1e-24", "r²SCAN": 2e-24}, "in_HSE06": {"coupling_eV_per_u½Å": 0.004, "coupling_taken_at": "P_O(+4)", "Sommerfeld_factor_at_300_K": 5e-08}}, "agreement_between_methods": {"the_level_lies": {"in the gap's lower half": "HSE06, DD-r²SCAN, HISS and r²SCAN"}, "the_lower_barrier_on_the_curves_is": {"the hole's": "HSE06, DD-r²SCAN, HISS and r²SCAN"}, "the_electron's_capture_is": {"inverted": "HSE06, DD-r²SCAN, HISS and r²SCAN"}, "the_hole's_capture_is": {"inverted": "HSE06, DD-r²SCAN, HISS and r²SCAN"}, "range_of_λ_among_the_hybrids_as_percent_of_its_mean": 8}, "atoms_in_HSE06": {"orbital_that_takes_the_carrier": "By Löwdin's projections at x = 0.5 and one k-point, which can make like atoms differ, it has 55% on P1 (mostly p), 8% on O2 (mostly p), 7% on O1 (mostly p) and 6% on Al2 (mostly p), and 0% on the half of the atoms that is furthest from the defect.", "bonds_and_near_distances_that_change_most_Å_from_+4_to_+3": ["P1–Al2 2.629 → 2.241", "O12–Al2 2.103 → 2.485", "O11–Al2 2.081 → 2.443", "O10–Al2 2.070 → 2.327", "O12–Al6 2.185 → 2.069", "O11–Al5 2.200 → 2.095"], "columns": "atom | place at x = 0, in Å from the defect's middle | move to x = 1, in Å | moments at x = 0 and 1, in μB | Bader charges likewise", "nearest_atoms": ["Al1 | 0.28 0.01 -2.85 | 0.00 0.00 0.00 | 0.02 0.00 | 2.57 2.58", "P1 | 0.08 0.00 0.15 | -0.04 0.02 0.03 | 0.51 0.00 | 1.49 0.77", "Al2 | 0.26 -0.01 2.77 | -0.06 -0.01 -0.35 | 0.06 0.00 | 2.57 2.54", "O1 | 1.03 -1.26 -0.07 | 0.00 0.00 -0.05 | 0.08 0.00 | -1.64 -1.64", "O3 | 1.97 0.09 -2.24 | 0.00 0.01 -0.02 | 0.00 0.00 | -1.72 -1.72", "O4 | -0.49 -1.50 -2.23 | 0.00 -0.01 -0.03 | 0.02 0.00 | -1.72 -1.73", "O5 | 1.97 -0.09 2.19 | 0.02 -0.01 0.04 | 0.02 0.00 | -1.72 -1.72", "O6 | -0.65 1.43 -2.24 | 0.01 0.01 -0.04 | 0.02 0.00 | -1.72 -1.73", "O7 | -0.50 1.53 2.21 | -0.01 0.08 0.06 | 0.04 0.00 | -1.71 -1.73", "O8 | -0.68 -1.47 2.22 | -0.04 -0.07 0.05 | 0.04 0.00 | -1.71 -1.73", "Al3 | -2.15 1.49 -0.99 | 0.07 -0.07 0.03 | 0.02 0.00 | 2.56 2.55", "O9 | 0.98 1.35 -4.24 | 0.01 0.01 -0.02 | 0.00 0.00 | -1.73 -1.73", "Al4 | -2.18 -1.52 0.95 | 0.00 0.00 0.00 | 0.00 0.00 | 2.57 2.56", "O10 | -1.24 0.07 4.19 | -0.04 0.02 0.02 | 0.00 0.00 | -1.73 -1.73", "O11 | 0.98 -1.35 4.19 | 0.01 -0.08 0.06 | 0.00 0.00 | -1.73 -1.73", "O12 | 1.10 1.28 4.20 | 0.06 0.06 0.07 | 0.00 0.00 | -1.73 -1.73", "Al5 | 0.24 -2.81 5.67 | 0.01 0.02 -0.01 | 0.00 0.00 | 2.59 2.59", "Al6 | 2.73 1.37 5.65 | -0.03 0.00 -0.01 | 0.00 0.00 | 2.59 2.59"]}, "curves_in_HSE06": {"columns": "x | Q in u½Å | the cell's energy in eV above its own minimum, of P_O(+4) | of P_O(+3). Brackets mark a point that the curve leaves out, as one charge's electrons are changing their state there or before it, and a dash one that wasn't obtained.", "points": ["-1.15 | -2.71 | 2.643 | 6.264", "-0.89 | -2.10 | 1.439 | 4.640", "-0.62 | -1.46 | 0.636 | 3.342", "-0.33 | -0.78 | 0.164 | 2.270", "0.00 | 0.00 | 0.000 | 1.346", "0.25 | 0.59 | 0.082 | 0.802", "0.50 | 1.18 | 0.319 | 0.383", "0.75 | 1.77 | 0.708 | 0.104", "1.00 | 2.36 | 1.266 | 0.000", "1.30 | 3.06 | 2.196 | 0.181", "1.53 | 3.61 | 3.186 | 0.635", "1.76 | 4.15 | 4.459 | 1.437", "1.98 | 4.67 | 6.051 | 2.641"]}, "host_crystal": {"primitive_cell_Å": ["-4.7596 0.0000 0.0000", "2.3798 -4.1219 0.0000", "-2.3798 1.3740 4.3321"], "supercell_matrix": [[-2, -3, -1], [0, 2, -1], [3, 0, -1]], "nearest_image_Å": 12.7, "means_over_directions_in_r²SCAN": {"optical_permittivity": 3.1, "static_permittivity": 10.1, "mean_longitudinal_optical_phonon_meV": 108}, "masses_of_one_band_and_valley_in_HSE06": {"electron": {"density_of_states": 0.38, "harmonic_mean": 0.38}, "hole": {"density_of_states": 2.1, "harmonic_mean": 0.9}}}, "notes_on_the_results": {"notes_with_values_in_HSE06_unless_they_name_another_method": ["In P_O(+4), P has left its site.", "In P_O(+3), P has left its site.", "In HSE06, DD-r²SCAN, HISS and r²SCAN the charge correction of P_O(+4) is large or fits poorly, so the level is less sure."]}, "run_times": ["HSE06 relaxation and search for lower electronic states in our DFT code, 3 runs (190 atoms): 18 to 19 s each on one H100.", "HSE06 in our DFT code: both charges' relaxations, the points of both curves, and the searches for lower electronic states (190 atoms): 133 s on one H100.", "HSE06 relaxation of the perfect supercell, and band edges in the primitive cell, in our DFT code (190 atoms): 22 s on one H200.", "HSE06 electron–phonon couplings with the band edges in our DFT code (190 atoms): 105 s on one H100.", "DD-r²SCAN in our DFT code: both charges' relaxations, the points of both curves, and the searches for lower electronic states (190 atoms): 181 s on one H100.", "DD-r²SCAN relaxation of the perfect supercell, and band edges in the primitive cell, in our DFT code (190 atoms): 14 s on one H200.", "HISS in our DFT code: both charges' relaxations, the points of both curves, and the searches for lower electronic states (190 atoms): 184 s on one H100.", "HISS relaxation of the perfect supercell, and band edges in the primitive cell, in our DFT code (190 atoms): 28 s on one H200.", "r²SCAN in our DFT code: both charges' relaxations, the points of both curves, and the searches for lower electronic states (190 atoms): 2,218 s on 32 vCPUs (Intel Xeon).", "r²SCAN relaxation of the perfect supercell, and band edges in the primitive cell, in our DFT code (190 atoms): 12 s on 32 vCPUs (AMD EPYC)."]}